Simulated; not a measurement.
{"formula": "Sc3TiIn4", "space_group": "P4/mmm", "property": "magnetic ground state among collinear orders", "method": {"name": "r²SCAN", "program": "dft", "known_error": "On metals with no moment on V to Ni or in an f shell in our tests, it told rightly whether a magnet has a net moment or is an antiferromagnet in 4 of 7, gave moments to 7 of 18 that have no magnetic order, and made weak magnets' moments several times too large. Its competing phases and elements may have used any of our builds. Put on one zero, their energies agreed within 0.13 meV per atom in nine of ten, but about one magnetic run in fifty ended in another state."}, "notes": ["The moments are spins alone, and a site's is that within a sphere whose radius is about 0.4 of its atom's shortest bond.", "A label such as Sc1 counts that element's sites, in the structure's order.", "The polarisation is averaged over about 0.1 eV.", "r²SCAN can give a metal moments that are too large, or that the real one lacks, and can choose the wrong order."], "caution": "Some of these results are doubtful; see the notes after them.", "values": {"magnetic_order": "ferrimagnetic", "kind_of_order_is_decided_in_this_method": true, "net_moment_μB_per_formula_unit": 0.56, "magnetisation_T": 0.038, "site_moments_μB": {"Sc1": 0.42, "Sc2": 0.46, "Ti": -1.03}, "spin_polarisation_at_fermi_level_percent": 36, "list_of_orders": [{"order": "the ground state's order (spins opposed in none of the Sc1–Sc1 pairs at 3.14 Å, all of the Sc2–Ti pairs at 4.27 Å and none of the Sc1–Sc2 pairs at 4.47 Å)", "energy_meV_per_magnetic_atom": -38}, {"order": "parallel spins with other moments on Sc", "energy_meV_per_magnetic_atom": -34}, {"order": "parallel spins", "energy_meV_per_magnetic_atom": 0}]}, "structure": {"cell": {"a": 3.132, "c": 17.513}, "sites": [["Sc", "1a", 0, 0, 0], ["Sc", "2g", 0, 0, 0.2542], ["Ti", "1b", 0, 0, 0.5], ["In", "2h", 0.5, 0.5, 0.1271], ["In", "2h", 0.5, 0.5, 0.3816]], "relaxed_in": "r²SCAN", "starting_structure": "a calculated one from the Alexandria database"}, "ground_state": {"method": "r²SCAN", "program": "dft", "energy_above_hull_meV_per_atom": 10}, "notes_on_the_results": {"notes": ["By their coarse meshes of k-points, the list's energies can be several meV off.", "The largest moments, on Ti, are outweighed by an opposed spin that is spread over the other atoms and between them.", "This is the lowest state found from 14 collinear starts. The list's distances and energies, per Ti, are from rougher runs with fewer k-points, on the structure relaxed from parallel spins. With the full k-points, and relaxed only where that promised a gain, this state lies 6.1 meV per Ti below parallel spins. The list leaves out further states, from +61 up."]}}